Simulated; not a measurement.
{"formula": "MnMoS4", "space_group": "Cmm2", "property": "orbital make-up of the electronic states", "method": {"name": "r²SCAN+rVV10, with Löwdin's projections of the states", "program": "our DFT code", "known_error": "In our tests on 61 crystals, our DFT code and VASP agreed within 0.05 eV on a centre and 1 point on a share nine times in ten, but another choice of orbitals often changes a share by 10 to 60% of itself, and typically moves a centre by 0.1 eV, or by 0.3 for an early metal's d and 0.7 for a metal's p."}, "notes": ["Our DFT code projects the states on free atoms' orbitals, made orthogonal by Löwdin's method, and our own script averages over energy, so counts and shares are approximate.", "A shell's centre is the mean energy of the middle 80% of its filled states, over all its element's atoms, and its marks are the means around their 10% and 90% points. Its count includes its share of the bonds, so a formally empty shell has one too.", "Energies are from the valence-band top, and states are counted down to −12 eV, or −17 for Mo 4d and S 3p. A shell may have gaps between its marks, so its centre is a mean and needn't be a level. Weight in a distant band can pull a mark far out, and the centre too.", "The shares of the highest filled and the lowest empty state are means over any states that are degenerate with them. Those within 0.3 eV can differ, since a flatter band nearby can outweigh that state.", "The rest of the states lies in shells that aren't named, such as most elements' outer s, or in no orbital, as between the atoms. Most metals' empty p shells aren't projected on, so their neighbours' counts and shares take in part of that weight.", "The remaining notes are on the crystal's structure and ground state.", "r²SCAN+rVV10 can choose the wrong magnetic order, or give one to a crystal that really has none."], "caution": "The crystal's structure or ground state is in some doubt; see the notes after the results.", "structure": {"cell": {"a": 3.231, "b": 12.236, "c": 5.384}, "sites": [["Mn", "2a", 0, 0, 0], ["Mo", "2b", 0, 0.5, 0.4942], ["S", "4e", 0, 0.1227, 0.6728], ["S", "4e", 0, 0.3798, 0.1503]], "relaxed_in": "r²SCAN+rVV10", "starting_structure": "a calculated one from the Open Quantum Materials Database"}, "values": {"filled_shells": {"Mn 3d": {"electrons_per_atom": 5.6, "centre_eV": -3.05, "lower_mark_eV": -5.4, "upper_mark_eV": -1.0}, "Mo 4d": {"electrons_per_atom": 5.1, "centre_eV": -3.97, "lower_mark_eV": null, "upper_mark_eV": -1.2}, "S 3p": {"electrons_per_atom": 4.3, "centre_eV": -4.06, "lower_mark_eV": -6.4, "upper_mark_eV": -1.8}}, "shares_within_0.3_eV_of_the_valence_band_top_percent": {"Mn 3d": 42, "S 3p": 34, "Mo 4d": 18, "the rest": 6}, "shares_within_0.3_eV_of_the_conduction_band_bottom_percent": {"S 3p": 41, "Mn 3d": 37, "Mo 4d": 16, "the rest": 6}, "shares_of_the_highest_filled_state_percent": {"Mn 3d": 44, "S 3p": 28, "Mo 4d": 21, "the rest": 7}, "shares_of_the_lowest_empty_state_percent": {"Mn 3d": 48, "S 3p": 44, "Mo 4d": 1, "the rest": 7}}, "ground_state": {"method": "r²SCAN+rVV10", "program": "our DFT code", "energy_above_hull_meV_per_atom": 188, "magnetic_order": "antiferromagnetic"}, "notes_on_the_results": {"notes": ["Part of Mo 4d lies far down, among the s bands, which pull its lower mark down to −9.3 eV, so that isn't given as a value.", "The remaining notes are on the crystal's structure and ground state.", "Calculated moments can open a gap as narrow as this crystal's in one that is really a metal, as r²SCAN's do in TaSe₂, though a real gap may also be wider."]}, "run_times": {"this_property": ["Our DFT code, r²SCAN+rVV10 single point with density of states (12 atoms, 162 k-points, 935-point k-mesh for the density of states, spin-polarised): 74 s on 16 vCPUs (AMD EPYC)."]}}